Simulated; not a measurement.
{"formula": "Ca(BH4)2", "space_group": "I-42d", "property": "electric field gradients and quadrupole couplings", "method": {"name": "r²SCAN", "program": "dft", "known_error": "In our tests on 74 crystals, 83 quadrupole couplings of various elements lay typically 10% from the measured ones, and within 25% four times in five, though small ones can be far off."}, "notes": ["The gradients are for atoms at rest. Vzz is the tensor's principal value of largest size. A coupling is the size of eQVzz/h, for the isotope's tabulated quadrupole moment Q (Stone, IAEA, INDC(NDS)-0833, 2021). A site's number counts its element's sites in the structure's order.", "Our tests had no ²H.", "The remaining notes are on the crystal's structure and ground state.", "The gap in r²SCAN is typically 20 to 30% too narrow, by our tests."], "caution": "Some of these results are doubtful; see the notes after them.", "structure": {"cell": {"a": 5.861, "c": 12.893}, "sites": [["Ca", "4a", 0, 0, 0], ["B", "8c", 0, 0, 0.2245], ["H", "16e", 0.1014, 0.1383, 0.8287], ["H", "16e", 0.1096, 0.1264, 0.28]], "relaxed_in": "r²SCAN", "starting_structure": "a calculated one from the Materials Project"}, "values": {"sites": {"Ca": {"Vzz_1e21_V_per_m2": -0.04, "asymmetry": 0.0, "isotope": "43Ca", "quadrupole_coupling_size_MHz": 0.039, "highest_NQR_line_MHz": 0.008}, "B": {"Vzz_1e21_V_per_m2": 0.119, "asymmetry": 0.93, "Vzz_axis": "at right angles to c", "isotope": "11B", "quadrupole_coupling_size_MHz": 0.116, "highest_NQR_line_MHz": 0.066}, "H1": {"Vzz_1e21_V_per_m2": 1.78, "asymmetry": 0.12, "isotope": "2H", "quadrupole_coupling_size_MHz": 0.123, "highest_NQR_line_MHz": 0.096}, "H2": {"Vzz_1e21_V_per_m2": 1.89, "asymmetry": 0.14, "isotope": "2H", "quadrupole_coupling_size_MHz": 0.13, "highest_NQR_line_MHz": 0.102}}}, "ground_state": {"method": "r²SCAN", "program": "dft", "energy_above_hull_meV_per_atom": 27, "magnetic_order": "none"}, "notes_on_the_results": {"notes": ["By Löwdin's projections, B's p orbital along the axis of Vzz holds 0.95 electrons, and the two across it 0.92 each on average. These counts move charge from anions to cations, so they compare only between sites with like neighbours, and to about 0.03 electron. In our tests an imbalance of under 0.2 electron followed the gradient poorly.", "Where the asymmetry is near 1, Vzz's sign and axis say little.", "The remaining notes are on the crystal's structure and ground state.", "The crystal lies 27 meV per atom above another structure of this formula, one from the Materials Project in space group Fddd."]}, "run_times": {"this_property": ["r²SCAN single point with electric field gradients (22 atoms, 200 k-points): 11 s on 4 vCPUs (Intel Xeon).", "r²SCAN single point (22 atoms, 200 k-points): 20 s on 4 vCPUs (Intel Xeon).", "Together these used 2.1 vCPU-minutes."]}}